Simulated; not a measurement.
{"formula": "CaAgGa", "space_group": "C2/m", "property": "relaxed structure and formation energy", "method": {"name": "r²SCAN", "program": "dft", "known_error": "On alloys and other crystals with few anions or none in our tests, it missed measured formation enthalpies by 0.05 eV per atom and volumes by 1.5% on average. Its competing phases and elements may have used any of our builds. Put on one zero, their energies agreed within 0.13 meV per atom in nine of ten, but about one magnetic run in fifty ended in another state."}, "notes": ["A learned potential took the relaxation's first steps, and DFT finished it. No distortion of lower symmetry was looked for, except any that an order of spins or orbitals brings, so the crystal may be unstable against one.", "The hull is built from a list of measured and predicted phases of these elements, in the same method. Most of those were relaxed by a learned potential and then loosely by DFT, which in a few left the potential's cell as it was.", "In our tests the cohesive energies of 22 transition metals missed by 0.4 eV per atom on average, and a compound carries its elements' errors in proportion.", "The states at the Fermi level are averaged over about 0.1 eV.", "The formation energy is relative to fcc Ca, fcc Ag and α-Ga."], "structure": {"cell": {"a": 10.449, "b": 4.667, "c": 7.442, "beta": 133.27}, "sites": [["Ca", "4i", 0.0481, 0, 0.3031], ["Ag", "4i", 0.3255, 0, 0.2583], ["Ga", "4i", 0.3402, 0, 0.8892]], "relaxed_in": "r²SCAN", "before_relaxation": {"source": "a calculated one from the Open Quantum Materials Database", "space_group": "C2/m", "cell": {"a": 10.554, "b": 4.708, "c": 7.446, "beta": 132.8}, "sites": [["Ca", "4i", 0.0476, 0, 0.3019], ["Ag", "4i", 0.3262, 0, 0.2607], ["Ga", "4i", 0.3395, 0, 0.8876]]}}, "values": {"formation_energy_eV_per_atom": -0.44, "energy_above_hull_meV_per_atom": 24, "cohesive_energy_eV_per_atom": 3.04, "band_gap_eV": 0.0, "states_at_fermi_level_per_eV_per_atom": 0.38, "unenhanced_sommerfeld_coefficient_mJ_per_K2_per_mol_of_atoms": 0.91, "density_g_per_cm3": 5.47, "volume_Å3_per_atom": 22.02, "magnetic_order": "none", "dimensions_of_bonding": 3, "is_polar": false, "nearest_neighbours_Å": {"Ga–Ga": 2.51, "Ag–Ga": 2.65, "Ca–Ag": 3.14}, "neighbours": {"Ca": "6 Ag at 3.14 to 3.45 Å, 6 Ga at 3.18 to 3.34 Å and 4 Ca (1 at 3.69, 2 at 3.86 and 1 at 3.89 Å)", "Ag": "3 Ga (2 at 2.65 and 1 at 2.85 Å), 1 Ag at 2.87 Å and 6 Ca at 3.14 to 3.45 Å", "Ga": "1 Ga at 2.51 Å, 3 Ag (2 at 2.65 and 1 at 2.85 Å) and 6 Ca at 3.18 to 3.34 Å"}, "lowest_mixture_of_other_formulas": [{"formula": "Ca2AgGa3", "space_group": "Cm", "share_of_atoms": 0.667, "formation_energy_eV_per_atom": -0.522, "structure_is_from": "Alexandria"}, {"formula": "CaAg2", "space_group": "Imma", "share_of_atoms": 0.333, "formation_energy_eV_per_atom": -0.28, "structure_is_from": "the Materials Project"}], "energy_above_that_mixture_meV_per_atom": 2}, "notes_on_the_results": {"notes": ["The crystal lies 24 meV per atom above another structure of this formula, one built by analogy with a form of CeAgGa, in space group Imm2. That structure has a formation energy of −0.464 eV per atom and 21.8 Å³ per atom, and is listed with 6 atoms in its primitive cell. On its own mesh of k-points, that structure's gap is zero in r²SCAN.", "The relaxed crystal is itself among the listed phases, one from OQMD.", "No lower state came from starting with parallel spins."]}, "run_times": {"relaxation_and_ground_state": ["The learned potential PET-MAD, first guess at the structure, which DFT may not use (6 atoms): 10 s on 4 vCPUs (AMD EPYC).", "r²SCAN single point, 5 runs (6 atoms): from 5 s (72 k-points, spin-polarised) to 40 s (768 k-points) on 4 vCPUs, summing to 89 s.", "r²SCAN relaxation, 2 runs (6 atoms): 11 s (288 k-points, 5 steps) and 25 s (768 k-points, 4 steps) on 4 vCPUs (AMD EPYC 9R45).", "r²SCAN single point with band energies (6 atoms, 360 k-points, bands at 468 k-points): 37 s on 4 vCPUs (Intel Xeon 6975P-C).", "Together these used 11 vCPU-minutes."]}}